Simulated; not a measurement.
{"formula": "Li2UMo2O10", "space_group": "P-1", "property": "dielectric response", "method": {"name": "r²SCAN perturbation theory, at 0 K", "program": "dft", "known_error": "In our tests against measurements, in r²SCAN, electronic permittivities under 5, in transition metals' compounds, were typically 10% off (4 crystals), and static ones under 20 were 4% off (85, mostly measured at room temperature), but no tested crystal had Pa or a heavier actinide."}, "notes": ["The indices and the reflectance, at normal incidence, hold well below the gap and above the vibrations, and the polarisability is by Clausius and Mossotti's relation. A single permittivity is a mean over directions, and the single index and the reflectance follow from the mean electronic permittivity. The principal indices are listed lowest first, and the birefringence is their spread.", "Tensors have x along a and y in the plane of a and b, and a Born tensor is that of the atom at its site's listed position, with a row for each direction of the field. An element's sites are numbered in the structure's order.", "The listed frequencies are harmonic, at Γ and transverse, with each degenerate set given once. Stability away from Γ wasn't calculated.", "The values leave out spin–orbit coupling.", "The remaining notes are on the crystal's structure and ground state.", "Where empty 5f levels set the gap, that in r²SCAN can be far narrower than a hybrid functional's, and we haven't tested it against measurement.", "With spin–orbit coupling a gap in r²SCAN is usually too narrow, so it needn't be nearer the real one than the gap without."], "values": {"static_permittivity": 8.14, "electronic_permittivity": 3.38, "ionic_permittivity": 4.76, "refractive_index": 1.84, "principal_refractive_indices": [1.673, 1.887, 1.943], "birefringence": 0.27, "reflectance_below_the_gap": 0.087, "electronic_polarisability_Å3_per_formula_unit": 24.1, "static_permittivity_tensor": [[6.18, 0.49, -1.01], [0.49, 10.7, -0.3], [-1.01, -0.3, 7.54]], "electronic_permittivity_tensor": [[2.91, -0.18, -0.22], [-0.18, 3.74, -0.03], [-0.22, -0.03, 3.49]], "born_charges_e": [{"site": "Li", "mean": 1.34, "tensor": [[1.47, 0.19, 0.12], [0.29, 1.18, -0.08], [0.11, -0.02, 1.36]]}, {"site": "U", "mean": 5.89, "tensor": [[4.63, -1.31, 0.04], [-0.13, 6.9, 0.06], [-0.52, -0.2, 6.15]]}, {"site": "Mo", "mean": 4.4, "tensor": [[3.37, -0.1, -0.6], [-0.83, 5.02, -0.12], [-0.25, 0.06, 4.81]]}, {"site": "O1", "mean": -2.21, "tensor": [[-1.47, 1.44, 1.24], [1.71, -3.06, -1.99], [1.25, -1.69, -2.09]]}, {"site": "O2", "mean": -2.02, "tensor": [[-0.74, 0.17, -0.12], [0.07, -3.17, 2.08], [0.03, 1.81, -2.16]]}, {"site": "O3", "mean": -1.48, "tensor": [[-1.35, -0.26, -0.55], [-0.51, -1.24, -0.57], [-1.08, -0.78, -1.84]]}, {"site": "O4", "mean": -1.6, "tensor": [[-1.97, -0.86, 0.83], [-0.72, -1.34, 0.55], [1.08, 0.63, -1.5]]}, {"site": "O5", "mean": -1.38, "tensor": [[-1.63, 0.06, -0.93], [0.06, -0.85, 0.11], [-0.88, 0.1, -1.65]]}], "infrared_active_frequencies_cm-1": [77, 106, 131, 148, 170, 199, 219, 253, 257, 287, 292, 317, 334, 376, 377, 400, 742, 788, 870, 876, 941], "permittivity_that_each_adds": [0.06, 0.05, 0.11, 0.11, 0.31, 0.86, 0.11, 0.16, 0.62, 0.13, 0.09, 0.04, 0.27, 0.14, 0.19, 0.33, 0.53, 0.44, 0.16, 0.04, 0.0], "other_optical_frequencies_cm-1": [75, 89, 106, 135, 176, 187, 206, 215, 243, 304, 315, 334, 349, 369, 383, 394, 723, 769, 892, 936, 951], "highest_polar_longitudinal_frequency_cm-1": 955}, "structure": {"cell": {"a": 5.391, "b": 5.814, "c": 8.241, "alpha": 108.1, "beta": 100.44, "gamma": 104.6}, "sites": [["Li", "2i", 0.4768, 0.2148, 0.4263], ["U", "1a", 0, 0, 0], ["Mo", "2i", 0.0813, 0.3459, 0.6949], ["O", "2i", 0.0235, 0.6256, 0.8243], ["O", "2i", 0.2085, 0.2072, 0.8439], ["O", "2i", 0.2215, 0.8724, 0.4555], ["O", "2i", 0.3043, 0.4316, 0.5777], ["O", "2i", 0.31, 0.061, 0.1593]], "relaxed_in": "r²SCAN", "starting_structure": "a measured one from the Crystallography Open Database"}, "ground_state": {"method": "r²SCAN", "program": "dft", "energy_above_hull_meV_per_atom": 0, "magnetic_order": "none"}, "notes_on_the_results": {"notes": ["Of the 4.76 that the ions add to the mean permittivity, 0.86 comes from the vibration at 199 cm⁻¹ (kinetic energy 68% Li and 17% O), 0.62 from that at 257 cm⁻¹ (80% O and 15% U) and 0.53 from that at 742 cm⁻¹ (78% O and 22% Mo). The lowest vibration that adds 0.1 or more is at 131 cm⁻¹ (56% O, 25% U and 14% Mo), and adds 0.11. The polar vibrations' mean frequency, weighted by what each adds and taken over inverse squares, is 252 cm⁻¹. That leaves out those under 106 cm⁻¹, which together add only 0.06.", "The lowest optical vibration's kinetic energy is 63% O and 37% Mo, and the highest one's 99% O.", "The structure's symmetry forbids piezoelectricity."]}, "run_times": {"this_property": ["r²SCAN DFPT Γ-point phonons, permittivity and Born charges with their ground state (15 atoms, 75 k-points, 144-point k-mesh for the field's response in a reduced basis, 384-point k-mesh for the sum of the electric susceptibility): 14 min on 16 vCPUs (AMD EPYC)."]}}